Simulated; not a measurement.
{"material": "amorphous SiO₂/largely crystalline HfO₂ with an oxide layer of 50% Nd and 50% Sc", "family": "dipole layers between amorphous silica and largely crystalline hafnia", "design": {"dopant": "Sc", "codopant": "Nd", "share": 50}, "added_cations_1e14_per_cm2": {"Nd": 3.63, "Sc": 3.63}, "method": "Learned potentials made this structure. NEP89 quenched the two films, and PET-MAD relaxed them, and then, with every mass set to 25 u, melted the middle of the stack at 5000 K, held it at 3200 K for 4.5 ps, cooled it to 1400 K in 9 ps and then to 100 K, and relaxed it. r²SCAN in our DFT code at 500 eV (PAW, Γ point, dipole correction) then relaxed it for up to 12 steps, towards 0.12 eV/Å. Atoms tagged 0 stayed where the potentials put them, and those tagged 2 moved as one body. The undoped stacks' and crystalline oxides' values were calculated beforehand in our DFT code, with the same PAW files. A threshold shift is the vacuum step of a blank, which is the same stack with a layer of HfO₂, less this stack's. The learned potential is poor for open 4f shells, so it melted La in place of Nd, and only the DFT relaxation tells the two apart. There Nd is trivalent, with its 4f electrons held in the core, so their levels are left out of the gap.", "check_against_measurements": "This method missed its check: for six elements, differences between mean shifts were 0.32 V off, where 0.25 was allowed and predicting no change gives 0.44. That supports a large change's direction, and not its size. The other quantities are unchecked. No measured shift was compared for Nd. Measured with Sc alone, in other stacks: −0.05 V for a whole film of its oxide, with fixed charge taken out (Adachi et al., ECS Transactions 11(4), 157, 2007).", "limits": "There is no silicon channel, gate metal or fixed charge, and the layer was put at the interface by hand. The potentials have no explicit long-range electrostatics. PET-MAD's energies favour large dipoles more than r²SCAN's do, so it probably exaggerates differences between layers. The slab's free faces can set its gap. The melt's height is fixed by an assumed volume for each oxide, which the added thickness mostly repeats.", "note": "This is one small glass. Its step scatters from glass to glass by 0.6 to 1.2 V, depending on the layer, so only the mean of many is a prediction. A state's shares are as our DFT code divides it among the atoms, and another division would give other shares.", "caution": "Some of these results are doubtful; see the notes after them.", "zero_of_the_shifts": "The blank only adds HfO₂ to HfO₂, which should shift nothing, yet its vacuum step lies 0.26 ± 0.05 V from that of the stack with no layer, for an unknown cause. So the zero of these shifts is unsure by about that much, and those from the blank were mostly more negative than the measured ones.", "threshold_shift_of_all_cells_V": {"mean": -0.433, "standard_error": 0.063, "cells": 128, "mean_from_the_stack_with_no_layer": -0.168}, "r2SCAN": {"vacuum_step_hafnia_less_silica_eV": -1.693, "slab_gap_eV": 4.073, "highest_filled_state_shares": {"Si": 0.03, "O": 0.95, "Hf": 0.0, "Sc": 0.01, "Nd": 0.02}, "lowest_empty_state_shares": {"Si": 0.01, "O": 0.38, "Hf": 0.3, "Sc": 0.28, "Nd": 0.02}, "threshold_shift_V": -0.148, "largest_force_left_eV_per_angstrom": 0.097, "dopants": {"Nd": {"effective_coordination_number": 5.8, "oxygen_bond_angstrom": 2.424, "share_of_its_oxygens_on_Si": 0.5, "share_of_its_oxygens_on_Hf": 0.45}, "Sc": {"effective_coordination_number": 4.61, "oxygen_bond_angstrom": 2.059, "share_of_its_oxygens_on_Si": 0.44, "share_of_its_oxygens_on_Hf": 0.5}}, "Si_O_Si_bridges": 41, "oxygens_on_one_Si": 14, "O_O_bonds": 0}, "structure_from_the_learned_potentials": {"cell_angstrom": [10.5, 10.5, 29.0], "elements": "Si O O O O Si Si O O O Si O Si O O Si Si O Si Si O O O O O O O Si O O Si O O O O O O O Si O Si Si O O Si O Si O O O O Si O O O O Si O O O Si O O Si O O Si O O Si Si Si O O O O Hf O O Hf Hf O O O O O Hf O O O O O Hf O O O Hf O O O O O O Hf O O Hf Hf Hf O O O O O Hf O O Hf Hf Hf O O Hf O O Hf O O O O Hf Hf O O Hf O Hf O Hf Hf O Hf Hf O O O O O Sc O Nd Nd O O Sc O Nd O O Sc Nd Sc O O", "tags": "11111010010010001101010101001101001111001001101010010010000111100101101111211121121112111212112221221111212212122111111222222121212211222212222211111111111111111111", "positions_angstrom": [[7.513, 2.074, 14.136], [9.6, 8.138, 13.367], [3.475, 3.227, 12.189], [8.952, 7.852, 10.717], [10.468, 6.938, 15.542], [1.683, 9.349, 5.841], [9.272, 6.68, 9.56], [3.358, 4.165, 8.436], [4.925, 0.256, 5.598], [0.789, 7.138, 11.639], [9.61, 0.079, 6.025], [5.833, 0.377, 8.065], [4.827, 7.24, 10.588], [0.012, 7.313, 8.717], [5.95, 8.423, 5.269], [5.747, 9.278, 8.335], [8.249, 1.918, 9.964], [5.989, 6.287, 11.248], [7.364, 8.308, 6.113], [3.393, 1.845, 11.382], [2.105, 6.207, 7.684], [0.657, 4.643, 12.641], [8.967, 1.576, 5.847], [8.625, 8.942, 15.572], [4.511, 8.769, 7.39], [5.427, 8.578, 9.789], [7.072, 8.589, 7.696], [4.584, 9.181, 5.795], [1.845, 1.262, 11.68], [2.347, 1.002, 15.018], [1.116, 0.447, 8.146], [8.224, 5.658, 12.691], [8.209, 4.13, 6.537], [3.106, 8.949, 5.118], [7.026, 3.622, 13.921], [4.928, 7.309, 14.371], [9.783, 1.476, 10.492], [7.162, 0.739, 10.355], [8.014, 2.541, 6.769], [8.266, 6.064, 8.437], [10.142, 8.258, 11.805], [0.682, 6.831, 7.312], [0.907, 7.991, 6.234], [2.791, 8.984, 13.763], [6.281, 0.444, 11.722], [1.533, 2.036, 8.131], [10.016, 8.394, 14.942], [8.243, 2.182, 8.341], [1.754, 5.11, 10.254], [2.145, 10.183, 7.152], [6.48, 2.259, 6.361], [0.576, 0.569, 10.925], [10.131, 0.107, 7.582], [10.202, 5.732, 6.656], [6.002, 3.758, 16.814], [7.892, 6.78, 5.944], [8.597, 5.654, 6.888], [3.987, 2.076, 7.171], [8.492, 9.428, 5.705], [9.744, 5.4, 10.425], [0.602, 5.52, 11.308], [3.874, 6.454, 9.553], [7.772, 3.267, 10.7], [5.31, 1.259, 6.802], [0.48, 10.253, 5.147], [3.53, 1.957, 9.774], [3.064, 2.584, 8.369], [1.218, 10.359, 9.62], [2.562, 6.351, 13.998], [2.675, 5.5, 9.004], [3.562, 7.556, 13.488], [2.344, 9.89, 15.023], [3.712, 6.254, 16.53], [4.138, 3.934, 14.88], [1.899, 9.322, 22.069], [0.092, 0.016, 20.129], [7.376, 10.39, 16.757], [9.111, 2.111, 14.456], [8.898, 9.322, 22.067], [4.433, 8.05, 17.05], [1.793, 6.443, 19.623], [3.649, 8.996, 23.881], [4.269, 8.234, 18.954], [7.376, 6.114, 15.336], [8.655, 5.702, 18.222], [1.895, 1.35, 21.867], [1.755, 5.992, 16.179], [9.743, 3.634, 16.677], [3.633, 5.775, 20.16], [5.398, 4.07, 22.067], [5.868, 0.661, 17.786], [8.899, 4.074, 22.071], [5.478, 6.945, 19.853], [0.396, 2.473, 19.238], [3.648, 1.303, 23.822], [0.147, 6.555, 23.832], [3.65, 10.435, 22.351], [0.704, 9.493, 15.27], [7.149, 6.554, 23.827], [1.9, 4.074, 22.066], [7.126, 8.056, 19.978], [7.188, 0.478, 20.161], [3.474, 2.023, 18.452], [5.288, 1.239, 19.659], [0.151, 3.744, 23.88], [7.087, 5.484, 20.257], [5.398, 7.85, 23.457], [0.147, 10.437, 22.352], [10.13, 4.188, 18.514], [7.147, 3.744, 23.882], [0.109, 5.343, 20.215], [0.148, 8.998, 23.88], [8.896, 1.35, 21.87], [9.038, 8.308, 18.13], [6.826, 4.294, 18.558], [1.664, 7.67, 17.887], [1.413, 5.123, 18.006], [8.969, 1.294, 19.709], [8.78, 7.016, 19.852], [8.898, 7.85, 23.458], [8.9, 6.601, 21.873], [3.65, 6.554, 23.829], [5.398, 2.598, 23.457], [5.396, 1.349, 21.871], [0.148, 1.304, 23.824], [2.007, 1.213, 19.498], [7.146, 8.995, 23.882], [9.015, 0.564, 17.744], [5.396, 6.597, 21.874], [6.412, 9.44, 12.218], [8.898, 2.599, 23.456], [1.897, 7.851, 23.461], [1.396, 0.214, 17.875], [5.669, 3.129, 19.558], [0.149, 5.189, 22.358], [5.399, 9.32, 22.065], [3.649, 5.188, 22.356], [7.149, 1.303, 23.828], [0.316, 9.097, 18.486], [7.149, 5.186, 22.355], [1.897, 6.601, 21.876], [1.898, 2.599, 23.453], [7.15, 10.437, 22.354], [3.648, 3.745, 23.881], [1.378, 4.265, 15.29], [3.909, 7.621, 11.902], [3.355, 9.457, 16.214], [0.054, 9.803, 11.8], [5.411, 5.238, 15.616], [4.698, 0.904, 11.737], [7.033, 7.61, 13.205], [0.255, 1.683, 16.116], [6.796, 1.198, 15.359], [6.01, 6.278, 17.901], [7.75, 7.172, 16.916], [7.101, 1.341, 12.794], [4.418, 2.053, 16.268], [0.249, 7.855, 20.045], [6.323, 8.665, 16.701], [6.932, 4.499, 11.894], [9.309, 4.684, 14.441], [2.565, 4.294, 13.594], [3.627, 0.193, 20.269], [8.398, 3.121, 19.113]]}, "structure_after_r2SCAN": {"cell_angstrom": [10.5, 10.5, 29.0], "elements": "Si O O O O Si Si O O O Si O Si O O Si Si O Si Si O O O O O O O Si O O Si O O O O O O O Si O Si Si O O Si O Si O O O O Si O O O O Si O O O Si O O Si O O Si O O Si Si Si O O O O Hf O O Hf Hf O O O O O Hf O O O O O Hf O O O Hf O O O O O O Hf O O Hf Hf Hf O O O O O Hf O O Hf Hf Hf O O Hf O O Hf O O O O Hf Hf O O Hf O Hf O Hf Hf O Hf Hf O O O O O Sc O Nd Nd O O Sc O Nd O O Sc Nd Sc O O", "tags": "11111010010010001101010101001101001111001001101010010010000111100101101111211121121112111212112221221111212212122111111222222121212211222212222211111111111111111111", "positions_angstrom": [[7.591, 2.157, 14.066], [9.447, 8.275, 13.28], [3.421, 3.342, 12.132], [8.908, 7.932, 10.64], [10.347, 7.134, 15.426], [1.683, 9.349, 5.841], [9.25, 6.723, 9.54], [3.358, 4.165, 8.436], [4.925, 0.256, 5.598], [0.714, 7.212, 11.63], [9.61, 0.079, 6.025], [5.833, 0.377, 8.065], [4.757, 7.315, 10.593], [0.012, 7.313, 8.717], [5.95, 8.423, 5.269], [5.747, 9.278, 8.335], [8.265, 1.953, 9.96], [5.898, 6.394, 11.329], [7.364, 8.308, 6.113], [3.407, 1.924, 11.381], [2.105, 6.207, 7.684], [0.585, 4.739, 12.641], [8.967, 1.576, 5.847], [8.524, 9.136, 15.461], [4.511, 8.769, 7.39], [5.394, 8.609, 9.782], [7.072, 8.589, 7.696], [4.584, 9.181, 5.795], [1.872, 1.303, 11.666], [2.216, 1.292, 14.861], [1.116, 0.447, 8.146], [8.192, 5.816, 12.594], [8.209, 4.13, 6.537], [3.106, 8.949, 5.118], [7.099, 3.675, 13.741], [4.808, 7.534, 14.336], [9.811, 1.534, 10.467], [7.172, 0.781, 10.349], [8.014, 2.541, 6.769], [8.266, 6.064, 8.437], [10.068, 8.342, 11.747], [0.682, 6.831, 7.312], [0.907, 7.991, 6.234], [2.691, 9.19, 13.684], [6.316, 0.508, 11.729], [1.533, 2.036, 8.131], [9.914, 8.604, 14.824], [8.243, 2.182, 8.341], [1.733, 5.168, 10.264], [2.145, 10.183, 7.152], [6.48, 2.259, 6.361], [0.596, 0.62, 10.909], [10.131, 0.107, 7.582], [10.202, 5.732, 6.656], [5.885, 4.004, 16.736], [7.892, 6.78, 5.944], [8.597, 5.654, 6.888], [3.987, 2.076, 7.171], [8.492, 9.428, 5.705], [9.712, 5.446, 10.411], [0.56, 5.596, 11.291], [3.874, 6.45, 9.56], [7.776, 3.302, 10.685], [5.31, 1.259, 6.802], [0.48, 10.253, 5.147], [3.558, 1.969, 9.772], [3.064, 2.584, 8.369], [1.237, 10.373, 9.622], [2.455, 6.524, 13.935], [2.675, 5.5, 9.004], [3.444, 7.746, 13.431], [2.218, 10.172, 14.891], [3.506, 6.57, 16.466], [4.074, 4.176, 14.808], [1.708, 9.784, 21.948], [-0.043, 0.465, 20.023], [7.334, 10.599, 16.753], [9.168, 2.297, 14.457], [8.706, 9.784, 21.946], [4.309, 8.372, 16.864], [1.577, 6.907, 19.492], [3.458, 9.458, 23.76], [4.141, 8.624, 18.754], [7.236, 6.29, 15.222], [8.484, 6.113, 18.124], [1.703, 1.811, 21.746], [1.608, 6.174, 16.039], [9.608, 4.075, 16.581], [3.423, 6.225, 20.044], [5.207, 4.532, 21.946], [5.794, 0.948, 17.689], [8.708, 4.536, 21.95], [5.272, 7.312, 19.708], [0.273, 2.879, 19.039], [3.456, 1.765, 23.701], [-0.044, 7.017, 23.711], [3.458, 10.897, 22.23], [0.6, 9.71, 15.141], [6.957, 7.016, 23.706], [1.708, 4.536, 21.945], [6.89, 8.455, 19.879], [7.044, 0.889, 20.052], [3.359, 2.333, 18.202], [5.141, 1.598, 19.514], [-0.04, 4.206, 23.76], [6.885, 5.888, 20.133], [5.206, 8.312, 23.336], [-0.044, 10.899, 22.231], [9.962, 4.609, 18.415], [6.956, 4.206, 23.762], [-0.095, 5.795, 20.103], [-0.044, 9.46, 23.76], [8.704, 1.812, 21.75], [8.738, 8.77, 18.011], [6.654, 4.64, 18.463], [1.423, 8.116, 17.807], [1.255, 5.522, 17.931], [8.825, 1.706, 19.596], [8.559, 7.455, 19.735], [8.706, 8.312, 23.337], [8.708, 7.063, 21.752], [3.458, 7.016, 23.708], [5.206, 3.06, 23.336], [5.204, 1.811, 21.75], [-0.044, 1.766, 23.703], [1.872, 1.617, 19.321], [6.955, 9.457, 23.761], [8.978, 0.9, 17.671], [5.204, 7.059, 21.753], [6.31, 9.493, 12.182], [8.707, 3.061, 23.336], [1.706, 8.313, 23.34], [1.254, 0.592, 17.74], [5.484, 3.493, 19.457], [-0.043, 5.651, 22.237], [5.208, 9.782, 21.944], [3.458, 5.65, 22.235], [6.958, 1.765, 23.707], [0.067, 9.543, 18.352], [6.957, 5.648, 22.234], [1.706, 7.063, 21.755], [1.707, 3.061, 23.332], [6.958, 10.899, 22.233], [3.457, 4.207, 23.76], [1.32, 4.369, 15.253], [3.787, 7.749, 11.848], [3.28, 9.842, 16.076], [0.046, 9.868, 11.779], [5.236, 5.534, 15.622], [4.768, 1.096, 11.814], [6.936, 7.666, 13.17], [0.289, 2.134, 16.083], [6.802, 1.402, 15.318], [5.823, 6.572, 17.743], [7.635, 7.442, 16.746], [7.285, 1.27, 12.793], [4.433, 2.248, 16.109], [-0.007, 8.311, 19.92], [6.208, 8.935, 16.554], [6.946, 4.606, 11.814], [9.216, 4.831, 14.339], [2.515, 4.41, 13.53], [3.454, 0.622, 20.15], [8.252, 3.525, 19.03]]}, "notes_on_the_results": {"known_limit": "Where our DFT code holds a lanthanide's 4f shell in the core, it uses pslibrary's PAW files with an added f projector. That projector was set by agreement with VASP, so a repeat in VASP isn't wholly independent. "}, "run_times": ["melt and quench of 2 cells with the learned potential PET-MAD, 64 runs (164 atoms): 2,202 to 6,378 s each on 4 vCPUs (AMD EPYC, Intel Xeon).", "r²SCAN relaxation in our DFT code, 128 runs (164 atoms): 132 to 704 s each on 16 vCPUs (AMD EPYC, Intel Xeon).", "HSE06 single point in our DFT code, 4 runs (164 atoms): 435 to 778 s each on 16 vCPUs (AMD EPYC)."]}